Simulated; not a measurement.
{"formula": "Ni9Sn2Sb", "space_group": "P4/mmm", "property": "optical response and colour of a metal", "method": {"name": "r²SCAN", "program": "dft", "known_error": "In our tests on 21 metals, its reflectance near 633 nm missed the measured one by 4 percentage points in the median, but by 19 to 28 in copper, TiN and AuAl₂, and in an earlier test by 38 in VN."}, "notes": ["The spectrum is that of independent particles, without local fields or spin–orbit coupling. The free electrons' damping isn't calculated, but taken as 0.1 eV. The transitions between bands are smeared by 0.1 eV, and their lifetimes, which would smooth peaks and dips, are left out.", "A reflectance is a flat surface's at normal incidence, and the colour is that of its mirror reflection in daylight. They and ε are means over polarisations. The film is free-standing and has that mean ε, and the sunlight is AM1.5G. The sphere is far smaller than the wavelength, and a value for a range is a mean over photon energy.", "The lowest plasmon is taken as the first energy at which ε₁ rises through zero with an ε₂ under 2, or under 5 if that zero is sharp. The strongest peak of energy loss can lie far higher. Over 8 eV ε₁ often grazes zero, so the plasmon can be many eV wide, and another zero could have counted. Its energy hasn't been tested against measurement."], "values": {"unscreened_plasma_energy_of_free_electrons_eV": 2.55, "least_unscreened_plasma_energy_over_polarisations_eV": 2.32, "polarisation_of_plasmon_and_onset": "across c", "lowest_plasmon_eV": 16.63, "interband_onset_eV": null, "reflectance_percent": {"450 nm": 48, "550 nm": 62, "633 nm": 68, "650 nm": 69}, "permittivity_at_633_nm": {"ε1": -13, "ε2": 20}, "interband_ε2": {"0.5 eV": 24, "0.75 eV": 47, "1 eV": 82, "1.25 eV": 61, "1.5 eV": 43, "2 eV": 18, "3 eV": 8.6, "5 eV": 9.0}, "plasmonic_quality_−ε1/ε2_at_633_nm": 0.65, "colour_CIELAB": {"L*": 83, "a*": 0, "b*": 13, "C*": 13}, "sunlight_absorbed_by_an_opaque_piece_percent": 36, "daylight_through_a_10_nm_film_percent": 28, "width_of_hyperbolic_range_eV": 0.0, "absorption_of_a_small_sphere_in_water_um2_per_um3": {"400 to 700 nm": 21, "700 to 1350 nm": 2.9}, "mean_interband_ε2_from_800_to_2500_nm": 56}, "structure": {"cell": {"a": 3.688, "c": 11.066}, "sites": [["Ni", "1a", 0, 0, 0], ["Ni", "2e", 0, 0.5, 0.5], ["Ni", "2g", 0, 0, 0.3319], ["Ni", "4i", 0, 0.5, 0.1653], ["Sn", "2h", 0.5, 0.5, 0.3342], ["Sb", "1c", 0.5, 0.5, 0]], "relaxed_in": "r²SCAN", "starting_structure": "a calculated one from the Alexandria database"}, "ground_state": {"method": "r²SCAN", "program": "dft", "energy_above_hull_meV_per_atom": 7, "magnetic_order": "none"}, "notes_on_the_results": {"notes": ["The free electrons' plasma energy is 2.55 eV (2.7 across c and 2.3 along c). The plasmon is given for light polarised across c, where the crystal conducts best. That polarisation's ε₁ first rises through zero at 0.35 eV, but with an ε₂ of 38 that is too damped to count as a plasmon. The lowest zero that is sharp, or has little loss, is the plasmon at 16.63 eV.", "Up to 8 eV, the mean ε₂ of the transitions between bands has local peaks of 82 at 1.0 eV and 11 at 3.8 eV. For light polarised across c, the ε₂ of the transitions between bands is already over 1 at 0.3 eV, the lowest energy that is looked at, so no onset is given. A clear window, in which it stays under 1 just above the plasmon, is looked for only where the plasmon lies under 5 eV.", "Between 0.5 and 5 eV, a small sphere of it in water absorbs with its most prominent peak at 4.12 eV, where its cross-section for each volume is 44 μm² per μm³ and ε is 0.32 + 8.2i. The sphere's plasmon needs ε₁ near −3.5 and a small ε₂.", "From 5.50 eV to 5.61 eV, ε₁ is negative for one polarisation and positive for another. But to count as hyperbolic it has to be larger in size than ε₂ in both, and no such range is 0.05 eV wide. Within that stretch it comes nearest at 5.56 eV, where ε is −0.34 + 9.4i across c and 0.31 + 9.0i along c."]}, "run_times": {"this_property": ["r²SCAN single point with independent-particle optics (12 atoms, 392 k-points, 200 bands, k·p interpolation between the k-points): 3.4 min on 4 vCPUs (AMD EPYC)."]}}